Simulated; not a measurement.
{"formula": "GaMoSbO6", "space_group": "P4_2nm", "property": "infrared spectrum", "method": {"name": "r²SCAN, from the harmonic vibrations at Γ and the Born charges, with those charges from Berry phases, and with the electronic permittivity in HSE06", "program": "dft", "known_error": "In our tests of r²SCAN on 200 measured infrared and Raman lines of 41 crystals, half of the frequencies were within 1.6% and nine in ten within 7%, soft ones worst, but no intensity was compared with a measurement; none of those tests was on a magnet."}, "notes": ["In our tests HSE06's electronic permittivity was 5% below the measured one in MnO, and 7 to 25% below PBEsol+U's in four oxides.", "By symmetry, the optical modes are 3B1 + 9B2, seen in Raman spectra alone; 8A1 + 14E, seen in both Raman and infrared spectra; and 3A2, seen in neither.", "Only a few kinds of bond are examined in naming a mode's motion, so it may also stretch others.", "The magnetic order has less symmetry than the atoms, and the modes are averaged over its domains, so any splitting that it causes is left out.", "The lines are at their harmonic, transverse frequencies. Stability away from Γ wasn't calculated. Intensities are areas, averaged over directions and for a mole of the formula as it's written. A relative one has the largest as 100, and is null where symmetry forbids the line. Brackets give the direction of the field that is absorbed. Only the main shares of the kinetic energy are given.", "The values leave out spin–orbit coupling.", "The remaining notes are on the crystal's structure and ground state.", "r²SCAN can choose the wrong magnetic order, or give one to a crystal that really has none."], "caution": "The crystal's structure or ground state is in some doubt; see the notes after the results.", "structure": {"cell": {"a": 4.621, "c": 9.297}, "sites": [["Ga", "2a", 0, 0, 0], ["Mo", "2a", 0, 0, 0.3324], ["Sb", "2a", 0, 0, 0.6658], ["O", "4c", 0.194, 0.194, 0.8331], ["O", "4c", 0.1958, 0.1958, 0.1629], ["O", "4c", 0.1976, 0.1976, 0.5016]], "relaxed_in": "r²SCAN", "starting_structure": "a calculated one from the Alexandria database"}, "values": {"infrared_active_lines": 22, "strongest_line_cm-1": 433, "its_intensity_km_per_mol": 2840, "total_intensity_km_per_mol": 8832, "highest_polar_longitudinal_frequency_cm-1": 764, "lines": [{"frequency_cm-1": 117, "symmetry": "E (⊥ c)", "relative_intensity": 0, "raman_active": true, "kinetic_energy": "Sb 62%, Mo 15%"}, {"frequency_cm-1": 139, "symmetry": "E (⊥ c)", "relative_intensity": 0, "raman_active": true, "kinetic_energy": "Ga 52%, Mo 41%"}, {"frequency_cm-1": 140, "symmetry": "B1", "relative_intensity": null, "raman_active": true, "kinetic_energy": "O 100%"}, {"frequency_cm-1": 173, "symmetry": "B2", "relative_intensity": null, "raman_active": true, "kinetic_energy": "Sb 37%, Ga 32%, Mo 25%"}, {"frequency_cm-1": 226, "symmetry": "E (⊥ c)", "relative_intensity": 8, "raman_active": true, "kinetic_energy": "Ga 78%"}, {"frequency_cm-1": 232, "symmetry": "A2", "relative_intensity": null, "raman_active": false, "kinetic_energy": "O 100%"}, {"frequency_cm-1": 240, "symmetry": "E (⊥ c)", "relative_intensity": 4, "raman_active": true, "kinetic_energy": "Mo 35%, O 32%, Sb 32%"}, {"frequency_cm-1": 258, "symmetry": "B2", "relative_intensity": null, "raman_active": true, "kinetic_energy": "Sb 48%, Mo 22%, O 19%"}, {"frequency_cm-1": 258, "symmetry": "A2", "relative_intensity": null, "raman_active": false, "kinetic_energy": "O 100%"}, {"frequency_cm-1": 273, "symmetry": "B2", "relative_intensity": null, "raman_active": true, "kinetic_energy": "Ga 47%, Mo 35%, O 17%"}, {"frequency_cm-1": 274, "symmetry": "E (⊥ c)", "relative_intensity": 37, "raman_active": true, "kinetic_energy": "O 79%, Mo 19%"}, {"frequency_cm-1": 282, "symmetry": "E (⊥ c)", "relative_intensity": 9, "raman_active": true, "kinetic_energy": "O 59%, Ga 19%"}, {"frequency_cm-1": 284, "symmetry": "A1 (∥ c)", "relative_intensity": 2, "raman_active": true, "kinetic_energy": "Ga 77%, Sb 18%"}, {"frequency_cm-1": 300, "symmetry": "E (⊥ c)", "relative_intensity": 1, "raman_active": true, "kinetic_energy": "O 68%, Mo 22%"}, {"frequency_cm-1": 313, "symmetry": "E (⊥ c)", "relative_intensity": 26, "raman_active": true, "kinetic_energy": "O 42%, Sb 30%"}, {"frequency_cm-1": 318, "symmetry": "A1 (∥ c)", "relative_intensity": 0, "raman_active": true, "kinetic_energy": "Mo 54%, Sb 40%"}, {"frequency_cm-1": 354, "symmetry": "B1", "relative_intensity": null, "raman_active": true, "kinetic_energy": "O 100%"}, {"frequency_cm-1": 375, "symmetry": "B1", "relative_intensity": null, "raman_active": true, "kinetic_energy": "O 100%"}, {"frequency_cm-1": 408, "symmetry": "A2", "relative_intensity": null, "raman_active": false, "kinetic_energy": "O 100%"}, {"frequency_cm-1": 424, "symmetry": "E (⊥ c)", "relative_intensity": 8, "raman_active": true, "kinetic_energy": "O 97%"}, {"frequency_cm-1": 433, "symmetry": "A1 (∥ c)", "relative_intensity": 100, "raman_active": true, "kinetic_energy": "O 74%, Mo 17%"}, {"frequency_cm-1": 472, "symmetry": "E (⊥ c)", "relative_intensity": 22, "raman_active": true, "kinetic_energy": "O 97%"}, {"frequency_cm-1": 491, "symmetry": "E (⊥ c)", "relative_intensity": 0, "raman_active": true, "kinetic_energy": "O 94%"}, {"frequency_cm-1": 520, "symmetry": "B2", "relative_intensity": null, "raman_active": true, "kinetic_energy": "O 96%", "motion": "stretches Ga–O"}, {"frequency_cm-1": 536, "symmetry": "E (⊥ c)", "relative_intensity": 21, "raman_active": true, "kinetic_energy": "O 97%", "motion": "stretches Sb–O"}, {"frequency_cm-1": 540, "symmetry": "A1 (∥ c)", "relative_intensity": 1, "raman_active": true, "kinetic_energy": "O 98%", "motion": "stretches Ga–O and Sb–O"}, {"frequency_cm-1": 571, "symmetry": "E (⊥ c)", "relative_intensity": 4, "raman_active": true, "kinetic_energy": "O 94%", "motion": "stretches Sb–O"}, {"frequency_cm-1": 573, "symmetry": "A1 (∥ c)", "relative_intensity": 0, "raman_active": true, "kinetic_energy": "O 99%", "motion": "stretches Sb–O and Ga–O"}, {"frequency_cm-1": 582, "symmetry": "B2", "relative_intensity": null, "raman_active": true, "kinetic_energy": "O 91%", "motion": "stretches Ga–O"}, {"frequency_cm-1": 607, "symmetry": "E (⊥ c)", "relative_intensity": 64, "raman_active": true, "kinetic_energy": "O 92%", "motion": "stretches Sb–O and Ga–O"}, {"frequency_cm-1": 617, "symmetry": "B2", "relative_intensity": null, "raman_active": true, "kinetic_energy": "O 87%", "motion": "stretches Sb–O"}, {"frequency_cm-1": 623, "symmetry": "A1 (∥ c)", "relative_intensity": 0, "raman_active": true, "kinetic_energy": "O 100%"}, {"frequency_cm-1": 663, "symmetry": "B2", "relative_intensity": null, "raman_active": true, "kinetic_energy": "O 94%"}, {"frequency_cm-1": 675, "symmetry": "B2", "relative_intensity": null, "raman_active": true, "kinetic_energy": "O 91%", "motion": "stretches Sb–O"}, {"frequency_cm-1": 702, "symmetry": "A1 (∥ c)", "relative_intensity": 0, "raman_active": true, "kinetic_energy": "O 99%", "motion": "stretches Sb–O and Ga–O"}, {"frequency_cm-1": 736, "symmetry": "A1 (∥ c)", "relative_intensity": 0, "raman_active": true, "kinetic_energy": "O 100%"}, {"frequency_cm-1": 757, "symmetry": "B2", "relative_intensity": null, "raman_active": true, "kinetic_energy": "O 100%"}]}, "ground_state": {"method": "r²SCAN", "program": "dft", "energy_above_hull_meV_per_atom": 60, "magnetic_order": "antiferromagnetic"}, "notes_on_the_results": {"notes": ["The Born charges, as means over directions and each element's atoms, are 3.61 for Ga, 5.01 for Mo, 5.21 for Sb and −2.30 for O. A line's dipole needn't follow from the mean Born charges, since their principal values run from 3.74 to 5.86 for Mo and from −4.00 to −1.26 for O.", "The remaining notes are on the crystal's structure and ground state.", "In its magnetic order, a distortion strains the crystal by up to 0.6% and shifts atoms by up to 0.02 Å, which is averaged out in the structure that is given.", "Without a U, the gap in r²SCAN of a compound with moments on an open d shell can be several times too narrow."]}, "run_times": {"this_property": ["r²SCAN finite-difference Γ-point phonons with their ground state (36 atoms, 90 k-points, spin-polarised): 40 min on 16 vCPUs (AMD EPYC).", "r²SCAN single point with Berry-phase polarisation, 55 runs (36 atoms, 128 k-points, spin-polarised): 47 s to 3.0 min each on 16 vCPUs (AMD EPYC), summing to 1.8 h.", "HSE06 single point (36 atoms, 24 k-points, spin-polarised): 93 s on 16 vCPUs (AMD EPYC).", "HSE06 DFPT permittivity and Born charges with their ground state (36 atoms, 24 k-points, further k-points of its own for the field's response, spin-polarised): 13 min on 32 vCPUs (AMD EPYC).", "Together these used 46 vCPU-hours."]}}